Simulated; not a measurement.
{"formula": "RbMg2Cd2Sb3", "space_group": "Pmmm", "property": "Bader charges", "method": {"name": "r²SCAN+rVV10, with Bader's analysis of the density", "program": "our DFT code", "known_error": "In our tests on over 100 crystals, our DFT code's and VASP's mean charges of an element differed by 0.01 e in the median, and by about 0.3 e at most, in perchlorates, where our DFT code's match a calculation with all the electrons."}, "notes": ["Sites are numbered by element in the order of the structure's list, and are given only where an element's atoms differ by 0.05 e or more.", "A Bader charge is not an oxidation state: in a salt it's usually smaller, and in an alloy it also counts how the atoms share the space.", "Our own script averages the atoms' charges, and gives any maximum of the density on a bond between two like atoms of a non-metal or metalloid to those atoms.", "The values leave out spin–orbit coupling.", "The remaining notes are on the crystal's structure and ground state.", "Without spin–orbit coupling, a narrow gap in r²SCAN+rVV10 of a compound of Sb, Te, Hg or Tl can be too wide as well as too narrow.", "With spin–orbit coupling a gap in r²SCAN+rVV10 is usually too narrow, so it needn't be nearer the real one than the gap without."], "values": {"mean_charges_e": {"Rb": 0.8, "Mg": 1.56, "Cd": 0.19, "Sb": -1.43}, "charges_of_unlike_sites_e": {"Sb1": -1.6, "Sb2": -1.35}, "mean_basin_volumes_Å3": {"Rb": 31.3, "Mg": 7.7, "Cd": 25.6, "Sb": 49.1}}, "structure": {"cell": {"a": 4.654, "b": 4.693, "c": 11.231}, "sites": [["Rb", "1a", 0, 0, 0], ["Mg", "2s", 0.5, 0, 0.3357], ["Cd", "2r", 0, 0.5, 0.334], ["Sb", "1c", 0, 0, 0.5], ["Sb", "2t", 0.5, 0.5, 0.1905]], "relaxed_in": "r²SCAN+rVV10", "starting_structure": "a calculated one from the Open Quantum Materials Database"}, "ground_state": {"method": "r²SCAN+rVV10", "program": "our DFT code", "energy_above_hull_meV_per_atom": 0, "magnetic_order": "none"}, "run_times": {"this_property": ["Our DFT code, r²SCAN+rVV10 single point with Bader charges (8 atoms, 168 k-points): 46 s on 4 vCPUs (Intel Xeon)."]}}